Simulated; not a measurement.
{"formula": "TiPt8", "space_group": "I4/mmm", "property": "dilute substitutional solute", "of": {"solute": "Ba"}, "method": {"name": "r²SCAN supercell, relaxed in a fixed cell and corrected for its strain", "program": "dft", "known_error": "In pure non-magnetic metals, plain r²SCAN missed 22 measured heats of solution by 0.13 eV on average and up to 0.5, 32 changes of volume by 0.6 Å³ and up to 3.8, with transition metals' the worst, and 18 bindings with a vacancy by 0.07 eV and up to 0.2, and all three heats at saturation were 0.3 to 0.7 eV too high; no compound was checked."}, "notes": ["One atom of Ba took the place of one of Ti or Pt in a supercell of 72 atoms that repeats every 11.4 Å, and the atoms were relaxed in the fixed cell. Each of three unlike sites was calculated.", "An element's sites are numbered in the order in which the structure lists them.", "The values leave out spin–orbit coupling."], "caution": "Some of these results are doubtful; see the notes after them.", "structure": {"cell": {"a": 8.354, "c": 3.908}, "sites": [["Ti", "2a", 0, 0, 0], ["Pt", "8h", 0.3382, 0.3382, 0], ["Pt", "8i", 0.329, 0, 0]], "relaxed_in": "r²SCAN", "starting_structure": "a measured one from the Crystallography Open Database"}, "values": {"replaces": "Ti", "heat_of_solution_from_its_element_eV": 1.43, "chemical_potential_of_the_replaced_atom_for_that_heat_from_its_element_eV": -4.39, "heat_of_solution_at_saturation_eV": 4.83, "change_of_volume_Å3_per_solute_atom": 17.2}, "ground_state": {"method": "r²SCAN", "program": "dft", "energy_above_hull_meV_per_atom": 0, "magnetic_order": "none"}, "notes_on_the_results": {"notes": ["Its heat of solution on Ti is 1.43 eV, counted from bcc Ba (space group Im-3m). That is for the growth of the host that favours the solute most, with a chemical potential, counted from the element at 0 K, of −4.39 eV for Ti, in equilibrium with elemental Pt. The heat would be 2.46 eV on Pt2 and 2.65 eV on Pt1, in the growth that favours each. So those differences needn't be site preferences. The Ba prefers the site of Ti to that of Pt2 by 1.17 eV where the host is grown poorest in Ti, and the site of Pt2 to that of Ti by 0.06 eV where it is poorest in Pt. At saturation the heat on Ti is 4.83 eV, with chemical potentials, counted from the elements at 0 K, of −3.40 eV for Ba and −4.39 eV for Ti, in equilibrium with elemental Pt and solid BaPt₅ from the Materials Project. The higher the heat at saturation, the less dissolves.", "With the Ba on Ti, relaxing moves the nearest atoms: 12 Pt by 0.14 Å outwards. The Ba stays on the site, and as nearest neighbours has 12 Pt at 2.88 Å. By the cell's stress and the host's bulk modulus, each atom of Ba would swell the crystal by 17.2 Å³, or 113% of a mean atom's volume. For the fixed cell's strain, 0.15 eV has been taken off its energy there. For a large misfit, larger cells changed the heats by up to 0.2 eV in our three tests, and may change them by more. This state has no moments, and no run started with one on the solute.", "On Pt2 the Ba would change the volume by +16.9 Å³, and has 11 Pt at 2.88 to 2.92 Å and 1 Ti at 3.04 Å. On Pt1 it would change the volume by +16.7 Å³, and has 10 Pt at 2.85 to 2.91 Å and 2 Ti at 3.01 Å.", "No site between the atoms was calculated. Each cell was relaxed again after the Ba had been pushed 0.3 Å off its place, so that no symmetry could hold it. That gained no more than 0.02 eV. A lower form may still have been missed. Zero-point motion and the entropy of vibrations are left out."]}, "run_times": {"this_property": ["Choice of a supercell: 3 s on 16 vCPUs (AMD EPYC).", "r²SCAN single point (9 atoms, 1,000 k-points): 62 s on 16 vCPUs (Intel Xeon).", "r²SCAN single point, 8 runs: from 43 s (9 atoms, 1,000 k-points) to 3.8 min (72 atoms, 5×5×5 k-mesh) on 16 vCPUs (Intel Xeon), summing to 16 min.", "r²SCAN relaxation in a fixed cell, 9 runs (72 atoms, 16 k-points): from 42 s (5 steps) to 3.1 min (6 steps) on 16 vCPUs (Intel Xeon), summing to 13 min.", "Together these used 8.2 vCPU-hours.", "Its runs, timed or not, include those on the perfect crystal, but not any shared ones behind its elements' energies and its competing phases."]}}